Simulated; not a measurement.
{"material": "amorphous SiO₂/largely crystalline HfO₂ with an oxide layer of 75% Ta and 25% Pr", "family": "dipole layers between amorphous silica and largely crystalline hafnia", "design": {"dopant": "Pr", "codopant": "Ta", "share": 75}, "added_cations_1e14_per_cm2": {"Pr": 1.81, "Ta": 5.44}, "method": "Learned potentials made this structure. NEP89 quenched the two films, and PET-MAD relaxed them, and then, with every mass set to 25 u, melted the middle of the stack at 5000 K, held it at 3200 K for 4.5 ps, cooled it to 1400 K in 9 ps and then to 100 K, and relaxed it. r²SCAN in our DFT code at 500 eV (PAW, Γ point, dipole correction) then relaxed it for up to 12 steps, towards 0.12 eV/Å. Atoms tagged 0 stayed where the potentials put them, and those tagged 2 moved as one body. The undoped stacks' and crystalline oxides' values were calculated beforehand in our DFT code, with the same PAW files. A threshold shift is the vacuum step of a blank, which is the same stack with a layer of HfO₂, less this stack's. The learned potential is poor for open 4f shells, so it melted La in place of Pr, and only the DFT relaxation tells the two apart. There Pr is trivalent, with its 4f electrons held in the core, so their levels are left out of the gap.", "check_against_measurements": "This method missed its check: for six elements, differences between mean shifts were 0.32 V off, where 0.25 was allowed and predicting no change gives 0.44. That supports a large change's direction, and not its size. The other quantities are unchecked. No measured shift was compared for Pr.", "limits": "There is no silicon channel, gate metal or fixed charge, and the layer was put at the interface by hand. The potentials have no explicit long-range electrostatics. PET-MAD's energies favour large dipoles more than r²SCAN's do, so it probably exaggerates differences between layers. The slab's free faces can set its gap. The melt's height is fixed by an assumed volume for each oxide, which the added thickness mostly repeats.", "note": "This is one small glass. Its step scatters from glass to glass by 0.6 to 1.2 V, depending on the layer, so only the mean of many is a prediction. A state's shares are as our DFT code divides it among the atoms, and another division would give other shares.", "caution": "Some of these results are doubtful; see the notes after them.", "zero_of_the_shifts": "The blank only adds HfO₂ to HfO₂, which should shift nothing, yet its vacuum step lies 0.26 ± 0.05 V from that of the stack with no layer, for an unknown cause. So the zero of these shifts is unsure by about that much, and those from the blank were mostly more negative than the measured ones. This layer's mean shift is negative from the blank and positive from the stack with no layer, so the calculation doesn't show which way it moves a threshold.", "threshold_shift_of_all_cells_V": {"mean": -0.26, "standard_error": 0.074, "cells": 127, "mean_from_the_stack_with_no_layer": 0.009}, "r2SCAN": {"vacuum_step_hafnia_less_silica_eV": -1.703, "slab_gap_eV": 3.731, "highest_filled_state_shares": {"O": 0.94, "Si": 0.03, "Hf": 0.0, "Ta": 0.0, "Pr": 0.03}, "lowest_empty_state_shares": {"O": 0.34, "Si": 0.01, "Hf": 0.1, "Ta": 0.55, "Pr": 0.01}, "threshold_shift_V": -0.126, "largest_force_left_eV_per_angstrom": 0.119, "dopants": {"Pr": {"effective_coordination_number": 4.24, "oxygen_bond_angstrom": 2.315, "share_of_its_oxygens_on_Si": 0.56, "share_of_its_oxygens_on_Hf": 0.22}, "Ta": {"effective_coordination_number": 5.04, "oxygen_bond_angstrom": 1.954, "share_of_its_oxygens_on_Si": 0.31, "share_of_its_oxygens_on_Hf": 0.52}}, "Si_O_Si_bridges": 41, "oxygens_on_one_Si": 14, "O_O_bonds": 0}, "structure_from_the_learned_potentials": {"cell_angstrom": [10.5, 10.5, 30.0], "elements": "O O Si O O Si O O O O Si Si O Si O O Si Si Si O Si O O O Si Si O O O O Si Si O O O O Si O O O O O Si O Si Si O Si O O O O Si O O O O O O O O Si O Si Si Si O O Si O O O O O Hf O O O O O O Hf Hf Hf Hf O Hf Hf O O O O O O O Hf O Hf O O O O O O Hf O Hf Hf O O Hf O Hf O O O O O Hf Hf Hf O O Hf O O O Hf O O O Hf Hf O O Hf O O O O Hf Hf O O O O O O O Ta O Ta O Ta O O Pr O Ta O O O Ta Ta O O O O Pr O", "tags": "10011100110111100111001010010100011010000001010000110001011001111111010121122121211112211111222221211221122211222122111111112222111221221211222211111111111111111111111111", "positions_angstrom": [[10.149, 5.863, 17.008], [4.109, 6.675, 7.619], [1.584, 4.051, 8.143], [8.335, 8.756, 13.463], [9.677, 4.727, 11.975], [2.739, 3.552, 10.824], [2.352, 7.379, 5.866], [8.678, 5.124, 7.76], [6.366, 3.667, 14.592], [8.805, 3.379, 9.866], [1.629, 8.667, 6.587], [8.413, 3.883, 11.357], [0.972, 0.716, 19.397], [1.889, 8.64, 9.806], [6.233, 0.091, 12.651], [1.655, 8.47, 8.213], [7.398, 9.168, 8.676], [2.355, 9.697, 14.397], [5.976, 10.058, 11.128], [3.611, 7.179, 13.073], [3.836, 0.393, 6.444], [2.869, 3.189, 7.675], [2.866, 7.498, 10.498], [0.127, 3.354, 7.978], [4.088, 7.514, 11.581], [7.943, 5.652, 6.396], [7.91, 9.407, 5.576], [0.462, 8.571, 10.507], [6.96, 10.434, 7.755], [5.147, 0.691, 10.318], [5.672, 6.67, 8.039], [6.789, 10.482, 6.135], [5.194, 10.15, 5.894], [2.883, 2.02, 10.311], [3.794, 9.931, 13.707], [5.534, 3.272, 6.801], [0.92, 0.728, 16.495], [0.074, 8.82, 6.099], [6.182, 8.06, 8.735], [6.534, 6.389, 6.708], [7.602, 4.289, 5.523], [2.514, 9.981, 6.192], [3.943, 3.288, 6.445], [2.692, 10.031, 10.022], [9.007, 8.393, 6.301], [5.344, 10.317, 13.993], [3.984, 0.674, 8.05], [2.973, 6.073, 6.613], [8.116, 2.613, 7.426], [3.692, 1.853, 5.69], [1.903, 3.775, 12.253], [1.824, 4.328, 9.732], [9.042, 3.619, 8.274], [3.614, 4.779, 5.791], [7.008, 1.477, 5.49], [5.236, 6.425, 11.282], [8.846, 6.849, 5.749], [9.024, 4.195, 14.513], [8.414, 3.346, 16.917], [8.65, 8.45, 7.9], [5.913, 5.393, 9.007], [3.664, 0.749, 9.652], [6.963, 4.585, 11.234], [7.862, 3.069, 14.104], [5.372, 2.661, 15.486], [5.572, 5.058, 10.567], [0.852, 9.729, 17.234], [5.181, 1.232, 14.77], [7.038, 2.917, 6.26], [7.349, 9.676, 10.254], [1.665, 5.462, 7.364], [4.294, 4.083, 10.825], [0.598, 6.013, 24.503], [9.433, 2.342, 20.88], [2.852, 4.212, 20.217], [8.238, 7.754, 22.495], [5.518, 0.758, 22.69], [7.512, 6.6, 15.403], [8.282, 2.502, 24.449], [1.401, 7.548, 18.527], [0.592, 2.513, 24.509], [5.411, 9.578, 19.311], [2.847, 7.6, 20.328], [0.017, 5.944, 19.225], [1.044, 7.519, 16.493], [0.591, 9.515, 24.51], [6.99, 4.253, 24.076], [8.02, 7.856, 20.392], [9.401, 9.619, 20.739], [3.936, 3.422, 15.724], [1.316, 4.328, 18.549], [4.044, 0.666, 18.908], [8.238, 4.251, 22.491], [8.282, 9.499, 24.455], [5.517, 4.258, 22.686], [1.74, 7.764, 24.081], [0.267, 0.761, 22.693], [2.702, 0.765, 20.435], [2.988, 7.77, 22.494], [9.105, 1.205, 18.573], [7.796, 9.945, 16.478], [8.238, 0.75, 22.497], [5.517, 7.762, 22.688], [1.618, 5.937, 20.521], [5.342, 2.401, 18.976], [0.265, 7.763, 22.694], [4.402, 2.509, 22.976], [6.988, 7.754, 24.079], [1.977, 0.515, 15.293], [6.854, 6.194, 20.588], [1.738, 0.763, 24.084], [8.287, 5.998, 24.45], [9.653, 2.508, 22.978], [6.855, 2.475, 20.485], [5.841, 2.507, 24.503], [3.033, 9.515, 24.454], [7.515, 5.761, 17.948], [1.629, 2.673, 20.599], [7.75, 4.357, 20.431], [0.282, 9.339, 19.191], [0.153, 2.582, 19.191], [1.709, 9.25, 20.556], [1.387, 2.112, 17.301], [8.03, 0.828, 20.361], [2.989, 4.261, 22.49], [3.038, 6.013, 24.445], [3.036, 2.516, 24.452], [9.655, 6.007, 22.977], [9.352, 6.095, 20.888], [5.978, 4.337, 19.235], [4.189, 5.917, 20.527], [9.651, 9.51, 22.981], [6.987, 0.753, 24.081], [6.039, 2.315, 16.936], [5.845, 6.007, 24.5], [4.405, 6.01, 22.972], [6.858, 9.594, 20.723], [0.267, 4.258, 22.692], [9.446, 7.758, 18.942], [4.144, 9.52, 20.893], [1.743, 4.261, 24.079], [4.401, 9.511, 22.979], [5.84, 9.506, 24.507], [2.988, 0.767, 22.497], [5.015, 5.972, 17.152], [3.628, 3.566, 18.369], [5.943, 9.01, 14.82], [0.797, 6.096, 13.834], [4.215, 7.878, 18.875], [8.459, 5.18, 16.51], [7.848, 1.682, 14.912], [8.108, 1.295, 16.809], [6.651, 7.99, 18.774], [8.009, 8.47, 15.203], [9.353, 4.233, 19.204], [1.233, 3.678, 15.11], [10.319, 7.933, 12.483], [9.848, 8.104, 15.59], [2.36, 3.906, 16.73], [9.9, 1.063, 16.112], [2.547, 8.404, 15.467], [4.958, 8.851, 11.359], [5.623, 6.276, 18.838], [0.496, 4.385, 13.484], [2.32, 5.775, 16.402], [8.119, 2.76, 12.523], [4.135, 2.518, 20.776], [6.65, 0.671, 18.689], [4.484, 6.938, 15.097], [1.2, 9.365, 13.377]]}, "structure_after_r2SCAN": {"cell_angstrom": [10.5, 10.5, 30.0], "elements": "O O Si O O Si O O O O Si Si O Si O O Si Si Si O Si O O O Si Si O O O O Si Si O O O O Si O O O O O Si O Si Si O Si O O O O Si O O O O O O O O Si O Si Si Si O O Si O O O O O Hf O O O O O O Hf Hf Hf Hf O Hf Hf O O O O O O O Hf O Hf O O O O O O Hf O Hf Hf O O Hf O Hf O O O O O Hf Hf Hf O O Hf O O O Hf O O O Hf Hf O O Hf O O O O Hf Hf O O O O O O O Ta O Ta O Ta O O Pr O Ta O O O Ta Ta O O O O Pr O", "tags": "10011100110111100111001010010100011010000001010000110001011001111111010121122121211112211111222221211221122211222122111111112222111221221211222211111111111111111111111111", "positions_angstrom": [[10.5, 5.906, 16.8], [4.109, 6.675, 7.619], [1.584, 4.051, 8.143], [8.415, 8.708, 13.349], [9.758, 4.899, 11.917], [2.817, 3.568, 10.783], [2.352, 7.379, 5.866], [8.678, 5.124, 7.76], [6.575, 3.682, 14.366], [8.864, 3.413, 9.857], [1.629, 8.667, 6.587], [8.528, 3.987, 11.317], [1.511, 0.81, 19.107], [1.945, 8.639, 9.791], [6.431, 0.109, 12.58], [1.655, 8.47, 8.213], [7.398, 9.168, 8.676], [2.582, 9.764, 14.194], [6.057, 10.081, 11.087], [3.677, 7.209, 13.016], [3.836, 0.393, 6.444], [2.869, 3.189, 7.675], [2.966, 7.508, 10.434], [0.127, 3.354, 7.978], [4.171, 7.539, 11.536], [7.943, 5.652, 6.396], [7.91, 9.407, 5.576], [0.518, 8.54, 10.478], [6.96, 10.434, 7.755], [5.191, 0.704, 10.306], [5.672, 6.67, 8.039], [6.789, 10.482, 6.135], [5.194, 10.15, 5.894], [2.943, 2.035, 10.296], [4.008, 9.999, 13.497], [5.534, 3.272, 6.801], [1.196, 0.838, 16.231], [0.074, 8.82, 6.099], [6.182, 8.06, 8.735], [6.534, 6.389, 6.708], [7.602, 4.289, 5.523], [2.514, 9.981, 6.192], [3.943, 3.288, 6.445], [2.722, 10.039, 10.035], [9.007, 8.393, 6.301], [5.534, 10.336, 13.904], [3.984, 0.674, 8.05], [2.973, 6.073, 6.613], [8.116, 2.613, 7.426], [3.692, 1.853, 5.69], [1.989, 3.81, 12.204], [1.871, 4.342, 9.719], [9.042, 3.619, 8.274], [3.614, 4.779, 5.791], [7.008, 1.477, 5.49], [5.328, 6.446, 11.282], [8.846, 6.849, 5.749], [9.236, 4.212, 14.443], [8.68, 3.372, 16.838], [8.65, 8.45, 7.9], [5.913, 5.393, 9.007], [3.701, 0.746, 9.651], [7.043, 4.614, 11.237], [8.079, 3.093, 13.988], [5.608, 2.706, 15.297], [5.64, 5.072, 10.573], [1.116, 9.839, 16.958], [5.379, 1.231, 14.705], [7.038, 2.917, 6.26], [7.414, 9.693, 10.224], [1.665, 5.462, 7.364], [4.362, 4.1, 10.834], [1.063, 6.121, 24.23], [9.934, 2.364, 20.628], [3.28, 4.314, 19.97], [8.703, 7.862, 22.221], [5.983, 0.867, 22.416], [7.786, 6.587, 15.391], [8.748, 2.61, 24.175], [1.806, 7.669, 18.263], [1.058, 2.621, 24.235], [5.856, 9.692, 19.018], [3.251, 7.722, 20.057], [0.436, 6.044, 18.984], [1.305, 7.623, 16.252], [1.056, 9.624, 24.236], [7.455, 4.361, 23.802], [8.447, 7.969, 20.114], [9.843, 9.71, 20.499], [4.188, 3.502, 15.469], [1.726, 4.43, 18.312], [4.516, 0.778, 18.644], [8.703, 4.359, 22.217], [8.747, 9.607, 24.181], [5.982, 4.366, 22.412], [2.205, 7.872, 23.807], [0.733, 0.869, 22.419], [3.183, 0.864, 20.173], [3.453, 7.878, 22.22], [9.608, 1.172, 18.349], [8.073, 10.002, 16.285], [8.703, 0.858, 22.223], [5.982, 7.87, 22.414], [2.042, 6.047, 20.265], [5.762, 2.54, 18.739], [0.73, 7.871, 22.42], [4.867, 2.617, 22.702], [7.454, 7.862, 23.806], [2.235, 0.631, 15.023], [7.233, 6.36, 20.411], [2.203, 0.871, 23.81], [8.752, 6.106, 24.176], [10.118, 2.616, 22.704], [7.347, 2.608, 20.198], [6.306, 2.615, 24.23], [3.499, 9.623, 24.18], [7.98, 5.79, 17.977], [2.08, 2.776, 20.349], [8.147, 4.537, 20.15], [0.702, 9.479, 18.948], [0.602, 2.647, 18.958], [2.141, 9.357, 20.316], [1.706, 2.204, 17.042], [8.49, 0.941, 20.113], [3.454, 4.37, 22.216], [3.504, 6.122, 24.171], [3.501, 2.625, 24.178], [10.12, 6.116, 22.704], [9.752, 6.21, 20.612], [6.304, 4.468, 19.104], [4.601, 6.06, 20.274], [10.116, 9.618, 22.707], [7.452, 0.862, 23.807], [6.305, 2.456, 16.737], [6.31, 6.115, 24.226], [4.871, 6.118, 22.698], [7.293, 9.712, 20.427], [0.732, 4.366, 22.418], [9.874, 7.872, 18.67], [4.602, 9.628, 20.608], [2.208, 4.369, 23.805], [4.866, 9.619, 22.705], [6.305, 9.615, 24.233], [3.453, 0.876, 22.223], [5.461, 5.976, 16.981], [4.008, 3.637, 18.13], [6.087, 9.025, 14.768], [0.934, 6.18, 13.787], [4.629, 8.006, 18.596], [8.785, 5.216, 16.428], [8.062, 1.709, 14.782], [8.43, 1.354, 16.66], [7.082, 8.093, 18.485], [8.206, 8.477, 15.109], [9.82, 4.298, 19.005], [1.443, 3.813, 15.001], [10.424, 7.93, 12.467], [10.066, 8.159, 15.392], [2.67, 4.01, 16.52], [10.18, 1.19, 15.853], [2.833, 8.535, 15.323], [5.055, 8.866, 11.322], [6.003, 6.402, 18.653], [0.623, 4.468, 13.405], [2.681, 5.902, 16.174], [8.374, 2.8, 12.428], [4.581, 2.613, 20.53], [7.128, 0.817, 18.401], [4.669, 7.015, 15.003], [1.391, 9.372, 13.253]]}, "notes_on_the_results": {"known_limit": "Where our DFT code holds a lanthanide's 4f shell in the core, it uses pslibrary's PAW files with an added f projector. That projector was set by agreement with VASP, so a repeat in VASP isn't wholly independent. "}, "run_times": ["melt and quench of 2 cells with the learned potential PET-MAD, 64 runs (170 atoms): 3,091 to 5,997 s each on 4 vCPUs (AMD EPYC, Intel Xeon).", "r²SCAN relaxation in our DFT code, 128 runs (170 atoms): 136 to 836 s each on 16 vCPUs (AMD EPYC, Intel Xeon).", "HSE06 single point in our DFT code, 4 runs (170 atoms): 491 to 578 s each on 16 vCPUs (AMD EPYC)."]}